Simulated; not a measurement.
{"formula": "SnWF5", "space_group": "C2/c", "property": "lattice thermal conductivity", "of": {"temperature_K": 300}, "method": {"name": "harmonic phonons by finite displacements in r²SCAN+U", "program": "Our DFT code for the forces and phonopy 4.13 for the interpolation, with our own scripts for the force constants and sums", "known_error": "In our tests of r²SCAN, 11 of 136 crystals with a measured structure had an imaginary mode, and in 7 crystals whose lowest mode was at 20i to 73i cm⁻¹, VASP's lay within 9 cm⁻¹ of it."}, "notes": ["The values leave out spin–orbit coupling.", "The remaining notes are on the crystal's structure and ground state.", "The gap in r²SCAN+U may be too narrow, but a U on Mo or W can also open a gap in a crystal that is really a metal.", "The magnetic orders were compared without spin–orbit coupling, which is strong on W, and can change which is lowest.", "r²SCAN+U can choose the wrong magnetic order, or give one to a crystal that really has none."], "caution": "Some of these results are doubtful; see the notes after them.", "values": {"conductivity_W_per_m_K": null}, "structure": {"cell": {"a": 7.328, "b": 7.506, "c": 7.778, "beta": 97.89}, "sites": [["Sn", "4e", 0, 0.4608, 0.25], ["W", "4a", 0, 0, 0], ["F", "4e", 0, 0.8979, 0.25], ["F", "8f", 0.1036, 0.2346, 0.1218], ["F", "8f", 0.2745, 0.0698, 0.5091]], "relaxed_in": "r²SCAN+U (U = 3 eV on W)", "starting_structure": "a calculated one from the Alexandria database"}, "ground_state": {"method": "r²SCAN+U", "program": "our DFT code", "energy_above_hull_meV_per_atom": 25, "magnetic_order": "antiferromagnetic"}, "notes_on_the_results": {"notes": ["No conductivity was calculated, since the Boltzmann equation needs every phonon to be real.", "There are imaginary modes at 2 of the 6 wavevectors that were calculated. The lowest calculated mode is 76i cm⁻¹ at Γ. It has 95% of its kinetic energy on F, and moves the atoms mostly along c. F moves furthest. So the crystal would distort at 0 K, unless zero-point motion prevents it. Heat can make such a structure stable, which harmonic phonons can't show.", "The remaining notes are on the crystal's structure and ground state.", "The crystal's relaxation moved far from the starting structure.", "The lowest calculated mixture of competing phases rests on the fitted energy of W, with which that metal's compounds are usually off by 0.1 eV for each of its atoms, and seldom by over 0.3. Alloys and other metal-rich compounds of W are left out in r²SCAN+U, and one of them might lower the mixture."]}, "run_times": {"this_property": ["Our DFT code, r²SCAN+U single point, 108 runs (spin-polarised): from 21 s (28 atoms, 48 k-points) to 68 s (56 atoms, 24 k-points) on 16 vCPUs (AMD EPYC), summing to 70 min.", "Our DFT code, PBEsol+U single point (28 atoms, 24 k-points, spin-polarised): 23 s on 4 vCPUs (AMD EPYC).", "Our DFT code, PBEsol+U single point (28 atoms, 90 k-points, spin-polarised): 16 s on 16 vCPUs (AMD EPYC).", "Our DFT code, PBEsol+U relaxation (28 atoms, 24 k-points, spin-polarised, 7 steps): 15 s on 16 vCPUs (AMD EPYC).", "Our DFT code, PBEsol+U single point with band energies, 3 runs (28 atoms, 90 k-points, spin-polarised): from 19 s (bands at 11 k-points) to 32 s (bands at 82 k-points) on 16 vCPUs (AMD EPYC), summing to 78 s.", "Our DFT code, PBEsol+U DFPT permittivity and Born charges with their ground state (28 atoms, 24 k-points, further k-points of its own for the field's response, spin-polarised): 47 s on 16 vCPUs (AMD EPYC).", "phonopy, phonon spectrum and thermal properties from given force constants (14 atoms): 6 s on 4 vCPUs (AMD EPYC).", "phonopy, phonon density of states from given force constants (14 atoms): 3 s on 4 vCPUs (AMD EPYC).", "Together these used 19 vCPU-hours."]}}